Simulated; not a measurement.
{"step": "CH3NH2* → CH3NH* + H*", "face": "PtSi(011)", "about": "Part of a network of reactions for the thermal atomic layer deposition of PtSi on itself. The slab was cut from the crystal at rev-vdW-DF2's lattice (a = 5.657, b = 3.626, c = 5.967 Å), and is 8.2 Å thick, with its lowest 50% of atoms held and Si outermost. In rev-vdW-DF2 it had the lowest surface energy of 37 endings of 9 low-index faces that aren't polar, each in its smallest cell, at chemical potentials midway between those of the film's equilibria with its two neighbouring solids. In rev-vdW-DF2's tests of this slab with Cl, CO and an adatom, a finer k-mesh than the energies' moved an energy of adsorption by up to 0.02 eV (1.4%), and more held layers by 0.11 eV (9.7%), where the percentages are of those energies' mean size.", "method": "Plane-wave PAW DFT in our DFT code. rev-vdW-DF2 made the structures and vibrations, from starts that learned potentials proposed, and r²SCAN+rVV10, optB88-vdW and RPBE are single points on those structures. optB88-vdW is close kin to rev-vdW-DF2, so their agreement shows little, and RPBE has no dispersion, so it binds large fragments too weakly. A star marks what is adsorbed. Each fragment is alone in its cell on a clean face, where a film that grows is crowded and rough. Energies are electronic, with no zero-point energy unless they say so. The slab is Pt48Si48, with its lowest 48 atoms held, in a cell of 1.58 nm² by 25 Å, with a dipole correction. Its k-mesh is 2×2 shifted for structures and 2×2 shifted for energies, which are extrapolated from a Gaussian smearing of 0.2 eV. Each energy had a search for lower electronic states. rev-vdW-DF2's also tested for a magnet, and the other methods have spin only where it found one. Wavenumbers are with the slab held still, so by the reduced mass the stretch of a bond to one of its atoms is too low, by up to about half where that atom is much the lighter. Reactants and products are each at their lowest found, and apart, from runs that aren't among those timed here. Free molecules and solids were relaxed in rev-vdW-DF2 too, in cells and meshes of their own, and each method has one cutoff for them and the slab. Atoms count as bonded within 1.22 times the sum of their covalent radii plus 0.1 Å, and hollows of different stacking aren't told apart.", "search": "The learned potential PET-MAD began 18 scans and 40 guesses with the bonds half made, and refined the lowest, which it also tried at 24 other places. Another learned potential climbed from 32 copies of the lowest tops. DFT tried 3 of the lowest paths, and a lower one may exist. Moves between sites and conformers are taken to be faster than the step. One calculator jumped between all these structures, which is the likely cause of any warning on its trajectory's energy.", "known_errors": ["Against 15 barriers of small molecules on Ru, Rh, Ir and NiAl, derived from measurements (three are those of functionals that match molecular beams, one of them RPBE), the mean absolute error was 0.41 eV (46% of the mean size) in rev-vdW-DF2, 0.50 (55%) in r²SCAN+rVV10, 0.35 (39%) in optB88-vdW and 0.16 (18%) in RPBE. On average rev-vdW-DF2 put the 7 from the gas 0.56 eV (77%) too low, the 5 splittings on the surface 0.29 eV (31%) too low and the 3 recombinations 0.28 eV (22%) too high. In rev-vdW-DF2, 29 differences between them of over 0.2 eV (0.87 on average) were 58% off, and 86% had the right sign. So rev-vdW-DF2 missed our pass mark (0.2 eV and 25%, with differences under 50% off and 85% right in sign). RPBE met it. Trends between faces are barely tested. No measured case had a halogen, a precursor or a large ligand, or was on Mo or a silicide.", "A random 162 steps were searched again on PET-MAD alone, about three times as hard and from another seed. In rev-vdW-DF2 its top was over 0.1 eV lower (about 14% of a typical barrier) in 24, and that much higher in 11. Only 10 of the lower ones were converged saddles that lead to the products, and those were at most 0.5 eV lower.", "As a test of the program alone, VASP made r²SCAN+rVV10 single points on the same structures for 1099 steps of smaller fragments without spin. Its barriers differed from our DFT code's by a mean 0.004 eV (0.6% of their mean size), and by at most 0.03."], "outcome": "The top is a saddle that was converged on DFT's forces, with a negative curvature along its mode. DFT relaxations from its two sides gave the structures before and after it. Those could stop at 0.05 eV/Å, so either may be a shelf and no true minimum.", "top_above_the_reactants_eV": {"rev-vdW-DF2": 0.91, "r²SCAN+rVV10": 0.97, "optB88-vdW": 0.92, "RPBE": 0.92, "range": "0.06 eV, 6% of their mean size (0.06 eV without RPBE)"}, "top_above_the_free_molecule_eV": {"rev-vdW-DF2": -0.59, "r²SCAN+rVV10": -0.79, "optB88-vdW": -0.57, "RPBE": 0.02, "range": "0.81 eV, 164% of their mean size (0.22 eV without RPBE)", "signs": "too near zero to tell"}, "reaction_energy_eV": {"rev-vdW-DF2": -0.49, "r²SCAN+rVV10": -0.62, "optB88-vdW": -0.54, "RPBE": -0.57, "range": "0.13 eV, 23% of their mean size (0.13 eV without RPBE)", "signs": "agree"}, "rates": {"about": "By transition-state theory, at kT/h over the highest in free energy of the top and the two sides, with no tunnelling, diffusion or count of equivalent paths. Where two fragments meet, a constant is per site, and is to be multiplied by both coverages. The adsorbate's atoms vibrate harmonically on a rigid slab, with imaginary modes and those under 50 cm⁻¹ raised to that, which understates the entropy of what is loosely bound.", "°C": [200, 300, 400], "forward": {"rev-vdW-DF2_zero_point_change_to_the_top_eV": -0.21, "rev-vdW-DF2_prefactor_over_the_top_at_300_°C_per_s": "3.0e+12", "log10_rate_constant_per_s": {"rev-vdW-DF2": [4.9, 6.3, 7.3], "r²SCAN+rVV10": [4.3, 5.8, 6.8], "optB88-vdW": [4.8, 6.2, 7.2], "RPBE": [4.9, 6.3, 7.2], "range": [0.6, 0.5, 0.5], "range_without_RPBE": [0.6, 0.5, 0.5]}}, "backward": {"rev-vdW-DF2_zero_point_change_to_the_top_eV": -0.04, "rev-vdW-DF2_prefactor_over_the_top_at_300_°C_per_s": "1.5e+12", "log10_rate_constant_per_s": {"rev-vdW-DF2": [-2.4, 0.1, 1.9], "r²SCAN+rVV10": [-4.4, -1.5, 0.6], "optB88-vdW": [-3.0, -0.4, 1.5], "RPBE": [-3.2, -0.5, 1.4], "range": [2.0, 1.6, 1.3], "range_without_RPBE": [2.0, 1.6, 1.3]}}, "from_the_gas": {"about": "Of an ideal gas that is trapped at every collision, and then either leaves or takes this step, on 15 sites a nm².", "collisions_per_site_and_s_at_10_Pa": [14000.0, 13000.0, 12000.0], "log10_chance_per_collision": {"rev-vdW-DF2": [0.0, 0.0, 0.0], "r²SCAN+rVV10": [0.0, 0.0, 0.0], "optB88-vdW": [0.0, 0.0, 0.0], "RPBE": [-3.3, -3.4, -3.4], "range": [3.3, 3.4, 3.4], "range_without_RPBE": [0.0, 0.0, 0.0]}}}, "in_rev-vdW-DF2": {"apart": {"CH3NH2*": "N to 1 Si", "CH3NH*": "N to 1 Si", "H*": "H to 1 Si"}, "along_the_path": {"before": {"eV_against_the_top_on_the_structures_mesh": -0.91, "parting_N5–H6_Å": 1.03, "bonded": "N to 1 Si"}, "top": {"eV_against_the_top_on_the_structures_mesh": 0.0, "parting_N5–H6_Å": 1.49, "bonded": "N to 1 Si; H to 1 Si"}, "after": {"eV_against_the_top_on_the_structures_mesh": -1.41, "parting_N5–H6_Å": 3.85, "bonded": "N to 1 Si; H to 1 Si"}}, "at_the_top": {"bonds_to_the_slab_Å": {"N5–Si(s)": [1.83], "H6–Si(s)": [1.78]}, "own_bonds_Å": {"C1–H2": 1.1, "C1–H3": 1.1, "C1–H4": 1.1, "C1–N5": 1.48, "N5–H7": 1.03}, "bader_charge_e": -0.48, "bader_charges_e": {"C1": 0.3, "H2": 0.04, "H3": 0.02, "H4": 0.03, "N5": -1.29, "H6": 0.05, "H7": 0.37}, "work_function_eV": {"clean": 5.07, "with_it": 4.51}, "largest_move_of_a_slab_atom_Å": 0.16, "wavenumbers_cm-1": "1341i 77 106 154 253 312 498 741 968 1004 1050 1105 1222 1308 1400 1440 1449 2938 3011 3026 3356", "structure_Å": "C1 0.00 0.00 2.38; H2 0.91 0.07 1.76; H3 0.15 0.57 3.30; H4 -0.18 -1.06 2.62; N5 -1.13 0.58 1.61; H6 -0.81 2.02 1.34; H7 -1.98 0.62 2.18; Si(s) -1.47 0.04 -0.10; Si(s) -0.35 3.17 0.07"}}, "notes": ["No barrier was sought between the gas and its adsorbed state."], "run_times": ["a search for a fragment's poses with the learned potential PET-MAD (103 atoms): 247 s on 16 vCPUs (Intel Xeon).", "a search for a step's saddles with the learned potential PET-MAD (103 atoms): 832 s on 16 vCPUs (AMD EPYC).", "rev-vdW-DF2 search for a saddle and its ends in our DFT code, with the learned potential PET-MAD choosing the steps (103 atoms): 3,827 s on 16 vCPUs (Intel Xeon).", "rev-vdW-DF2 relaxation of a slab in our DFT code (96 atoms): 43 s on 16 vCPUs (AMD EPYC).", "rev-vdW-DF2 single point on a slab in our DFT code, with a search for lower electronic states, 3 runs (96 to 103 atoms): 25 to 301 s each on 16 vCPUs (AMD EPYC).", "r²SCAN+rVV10 single point on a slab in our DFT code, with a search for lower electronic states, 2 runs (96 to 103 atoms): 137 to 350 s each on 16 vCPUs (AMD EPYC).", "optB88-vdW single point on a slab in our DFT code, with a search for lower electronic states, 2 runs (96 to 103 atoms): 41 to 42 s each on 16 vCPUs (AMD EPYC).", "RPBE single point on a slab in our DFT code, with a search for lower electronic states, 2 runs (96 to 103 atoms): 25 to 39 s each on 16 vCPUs (AMD EPYC).", "searches for saddles and their ends with a learned potential, and not DFT (103 atoms): 25 s on one shared H100.", "rev-vdW-DF2 force constants of an adsorbate by finite differences in our DFT code, 2 runs (103 atoms): 459 to 549 s each on 16 vCPUs (AMD EPYC)."]}